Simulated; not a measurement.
{"formula": "MnSn3Br8", "space_group": "R-3m", "property": "refractive index and optical absorption", "method": {"name": "r²SCAN+U+rVV10 by independent particles, moved to HSE06's gap, without excitons, local fields, phonons or spin–orbit coupling", "program": "dft", "known_error": "We have no test on magnets, and in our tests on 54 other crystals with direct gaps over 1.2 eV, it missed the refractive index measured below the gap by 3% on average."}, "notes": ["In a magnet one shift for all transitions is crude, and those within an ion's own shell, which colour many such crystals, are missing. Local fields would lower the index and the absorption most for light polarised perpendicular to its layers. In our tests on four layered semiconductors, that index less the one within the layers was 0.2 to 0.6 too high, so a large birefringence may be half the real one, and a small one many times too small or of the wrong sign.", "The onsets share the error of HSE06's gap. We have no test on such magnets, and in our tests on 44 magnetic insulators of 3d metals HSE06 missed the measured gap by 0.7 eV on average.", "The remaining notes are on the crystal's structure and ground state.", "In our tests on five chlorides and bromides, the gap in r²SCAN with a U was up to 1.5 eV too narrow.", "r²SCAN+U+rVV10 can choose the wrong magnetic order, or give one to a crystal that really has none."], "values": {"refractive_index_at_long_wavelengths": 2.23, "electronic_permittivity": 4.99, "refractive_index_at_589_nm": 2.36, "refractive_index_at_589_nm_by_polarisation": {"across c": 2.4, "along c": 2.28}, "birefringence_at_long_wavelengths": 0.105, "birefringence_at_589_nm": 0.12, "abbe_number": 12, "onset_of_direct_absorption_at_1_per_μm_eV": 3.17, "onset_above_band_gap_eV": 0.16, "onset_of_direct_absorption_at_10_per_μm_eV": 3.66, "direct_absorption_at_589_nm_per_μm": 0, "efficiency_of_an_ideal_solar_cell_0.5_μm_thick_by_direct_absorption_percent": 2.9}, "structure": {"cell": {"a": 8.438, "c": 18.927}, "sites": [["Mn", "3a", 0, 0, 0], ["Sn", "9e", 0.5, 0, 0], ["Br", "6c", 0, 0, 0.2441], ["Br", "18h", 0.1525, 0.8475, 0.0831]], "relaxed_in": "r²SCAN+U+rVV10 (U = 1.7 eV on Mn)", "starting_structure": "a calculated one from the Alexandria database"}, "ground_state": {"method": "r²SCAN+U+rVV10", "program": "dft", "energy_above_hull_meV_per_atom": 49, "magnetic_order": "antiferromagnetic"}, "notes_on_the_results": {"notes": ["Every transition is moved up by 0.48 eV, which makes the least direct gap 3.05 eV, as in HSE06. The band gap in HSE06 is 3.01 eV, and without phonons nothing is absorbed between the two.", "The transition across r²SCAN+U+rVV10's least direct gap is weak: its Kane energy 2|p|²/m is 0.72 eV, as a mean over polarisations (0.00 across c and 2.1 along c). The first transition at that point whose mean Kane energy is 1 eV or more lies 0.49 eV higher.", "Some polarisation reaches 1 per μm at 3.07 eV, and at 3.52 eV all of them do, a spread of 0.45 eV. By axis, it is first reached at 3.52 eV across c and 3.07 eV along c.", "Up to 10 eV, the mean ε₂, smoothed by 0.1 eV, has peaks of 7.1 at 4.5 eV and 8.9 at 5.3 eV.", "Sunlight (AM1.5G) offers 1.8 mA/cm² above the band gap of 3.01 eV, of which a film 500 nm thick on a mirror, with no reflection at its front, absorbs 1.2. With only the radiative loss of a perfect absorber with that gap, a film's efficiency would be 2.9%.", "The remaining notes are on the crystal's structure and ground state.", "The spins lie 8.0 Å or more apart and hardly couple, so they would be paramagnetic at all but the lowest temperatures."]}, "run_times": {"this_property": ["HSE06 single point with band energies (24 atoms, 12 k-points, bands at 7 k-points, spin-polarised): 41 s on 32 vCPUs (AMD EPYC).", "PBEsol+U single point (24 atoms, 4 k-points, spin-polarised): 11 s on 4 vCPUs (Intel Xeon).", "HSE06 single point (24 atoms, 12 k-points, spin-polarised): 31 s on 32 vCPUs (Intel Xeon).", "r²SCAN+U+rVV10 single point with independent-particle optics (24 atoms, 64 k-points, 257 bands, k·p interpolation between the k-points, spin-polarised): 4.1 min on 16 vCPUs (Intel Xeon).", "r²SCAN+U+rVV10 single point with independent-particle optics (24 atoms, 64 k-points, 1 k-point for the optics, 65 empty bands, spin-polarised): 55 s on 16 vCPUs (Intel Xeon).", "Together these used 2.0 vCPU-hours."]}}